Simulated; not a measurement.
{"step": "NiCp(NO)* → Ni(cyclo[CCHCHCHCH])(NO)* + H*", "abbreviations": {"Cp": "cyclopentadienyl, C5H5"}, "face": "Ni₂Al₃(10-11)", "about": "Part of a network of reactions for the thermal atomic layer deposition of Ni2Al3 on itself. The slab was cut from the crystal at rev-vdW-DF2's lattice (a = 4.023, c = 4.895 Å), and is 8.5 Å thick, with its lowest 56% of atoms held and Al outermost. In rev-vdW-DF2 it had the lowest surface energy of 27 endings of 9 low-index faces that aren't polar, each in its smallest cell, at chemical potentials midway between those of the film's equilibria with its two neighbouring solids. In rev-vdW-DF2's tests of this slab with Cl, CO and an adatom, a finer k-mesh than the energies' moved an energy of adsorption by up to 0.01 eV (0.9%), a wider cell (where the site was the same) by 0.01 eV (0.9%), and more held layers by 0.04 eV (2.9%), where the percentages are of those energies' mean size.", "method": "Plane-wave PAW DFT in our DFT code. rev-vdW-DF2 made the structures and vibrations, from starts that learned potentials proposed, and r²SCAN+rVV10, optB88-vdW and RPBE are single points on those structures. optB88-vdW is close kin to rev-vdW-DF2, so their agreement shows little, and RPBE has no dispersion, so it binds large fragments too weakly. A star marks what is adsorbed. Each fragment is alone in its cell on a clean face, where a film that grows is crowded and rough. Energies are electronic, with no zero-point energy unless they say so. The slab is Al60Ni30, with its lowest 50 atoms held, in a cell of 1.21 nm² by 27.5 Å, with a dipole correction. Its k-mesh is 2×2 shifted for structures and 3×3 for energies, which are extrapolated from a Gaussian smearing of 0.2 eV. Each energy had a search for lower electronic states. rev-vdW-DF2's also tested for a magnet, and the other methods have spin only where it found one. Wavenumbers are with the slab held still, so by the reduced mass the stretch of a bond to one of its atoms is too low, by up to about half where that atom is much the lighter. Reactants and products are each at their lowest found, and apart, from runs that aren't among those timed here. For a metal complex that any cycle doses, a whole silane, H2, O2, O3 and N2O, that is only among the forms in which it lands from the gas. Free molecules and solids were relaxed in rev-vdW-DF2 too, in cells and meshes of their own, and each method has one cutoff for them and the slab. Atoms count as bonded within 1.22 times the sum of their covalent radii plus 0.1 Å, and hollows of different stacking aren't told apart.", "search": "The learned potential PET-MAD began 18 scans and 40 guesses with the bonds half made, and refined the lowest, which it also tried at 24 other places. Another learned potential climbed from 32 copies of the lowest tops. DFT tried 4 of the lowest paths, and a lower one may exist. Moves between sites and conformers are taken to be faster than the step. One calculator jumped between all these structures, which is the likely cause of any warning on its trajectory's energy.", "known_errors": ["Against 15 barriers of small molecules on Ru, Rh, Ir and NiAl, derived from measurements (three are those of functionals that match molecular beams, one of them RPBE), the mean absolute error was 0.41 eV (46% of the mean size) in rev-vdW-DF2, 0.50 (55%) in r²SCAN+rVV10, 0.35 (39%) in optB88-vdW and 0.16 (18%) in RPBE. On average rev-vdW-DF2 put the 7 from the gas 0.56 eV (77%) too low, the 5 splittings on the surface 0.29 eV (31%) too low and the 3 recombinations 0.28 eV (22%) too high. In rev-vdW-DF2, 29 differences between them of over 0.2 eV (0.87 on average) were 58% off, and 86% had the right sign. So rev-vdW-DF2 missed our pass mark (0.2 eV and 25%, with differences under 50% off and 85% right in sign). RPBE met it. Trends between faces are barely tested. No measured case had a halogen, a precursor or a large ligand, or was on Mo or a silicide.", "In all 26 whole reactions that were checked against tabulated enthalpies (of metal halides, carbonyls and RuO₄), all four methods put the way from the gaseous precursor to the film too far uphill, by a mean 1.6 to 1.9 eV a molecule (47% to 57% of the mean size). Their spread doesn't show this error, and how it's shared among the steps is unknown.", "A random 162 steps were searched again on PET-MAD alone, about three times as hard and from another seed. In rev-vdW-DF2 its top was over 0.1 eV lower (about 14% of a typical barrier) in 24, and that much higher in 11. Only 10 of the lower ones were converged saddles that lead to the products, and those were at most 0.5 eV lower.", "As a test of the program alone, VASP made r²SCAN+rVV10 single points on the same structures for 1099 steps of smaller fragments without spin. Its barriers differed from our DFT code's by a mean 0.004 eV (0.6% of their mean size), and by at most 0.03."], "outcome": "On the lowest proposed path DFT couldn't converge this step's saddle, so the barrier is only an estimate, which may be too high or too low. The top is no stationary point: DFT relaxed it with its reacting coordinates held where PET-MAD's path was highest, and with springs on any other bond within the adsorbate that was about to part. ", "reaction_energy_eV": {"rev-vdW-DF2": -0.08, "r²SCAN+rVV10": -0.05, "optB88-vdW": -0.11, "RPBE": 0.07, "range": "0.18 eV, of values near zero (0.06 eV without RPBE)", "signs": "differ, but only by RPBE's"}, "in_rev-vdW-DF2": {"apart": {"NiCp(NO)*": "Ni to 2 Al; N to 2 Al; O to 1 Al", "Ni(cyclo[CCHCHCHCH])(NO)*": "Ni to 2 Al; C to 1 Al; N to 3 Al; O to 1 Al", "H*": "H to 1 Al"}, "at_the_top": {"bonds_to_the_slab_Å": {"Ni1–Al(s)": [2.46, 2.61, 2.64, 2.68], "C6–Al(s)": [2.0], "H7–Al(s)": [1.76], "N12–Al(s)": [1.85, 1.87], "O13–Al(s)": [1.86, 1.92]}, "own_bonds_Å": {"Ni1–C2": 2.25, "Ni1–C4": 2.27, "C2–C4": 1.42, "Ni1–C6": 2.17, "C4–C6": 1.45, "Ni1–C8": 2.06, "C6–C8": 1.48, "Ni1–C10": 2.13, "C2–C10": 1.42, "C8–C10": 1.44, "Ni1–N12": 2.09, "N12–O13": 1.61}, "bader_charge_e": -4.13, "bader_charges_e": {"Ni1": -0.08, "C2": -0.08, "C4": -0.1, "C6": -0.61, "C8": -0.24, "C10": -0.11, "N12": -1.38, "O13": -1.19}, "work_function_eV": {"clean": 3.87, "with_it": 3.86}, "largest_move_of_a_slab_atom_Å": 0.35, "wavenumbers_cm-1": "753i 129i 77 92 105 120 161 199 220 268 306 369 382 429 517 544 590 615 629 764 783 797 819 834 866 961 1010 1027 1044 1086 1140 1239 1291 1367 1385 3038 3107 3122 3138"}}, "notes": ["Past the top further bonds part, to give Ni(cyclo[CCHCHCHCH])N* + H* + O*, so the path doesn't end at the equation's products, and any backward rate follows only from detailed balance."], "doubts": ["Some of these results are doubtful; see the notes after them."], "notes_on_the_results": {"doubts": ["On PET-MAD the molecule broke as it landed in 25 of 112 tries, so it probably also has a faster way to split than this one."]}, "run_times": ["a search for a fragment's poses with the learned potential PET-MAD (103 atoms): 2,769 s on 16 vCPUs (Intel Xeon).", "a search for a step's saddles with the learned potential PET-MAD (103 atoms): 2,458 s on 16 vCPUs (Intel Xeon).", "rev-vdW-DF2 search for a saddle and its ends in our DFT code, with the learned potential PET-MAD choosing the steps, 2 runs (103 atoms): 3,023 to 5,929 s each on 16 vCPUs (AMD EPYC, Intel Xeon).", "rev-vdW-DF2 relaxation of a slab in our DFT code (90 atoms): 31 s on 16 vCPUs (AMD EPYC).", "rev-vdW-DF2 single point on a slab in our DFT code, with a search for lower electronic states, 3 runs (90 to 103 atoms): 22 to 591 s each on 16 vCPUs (AMD EPYC, Intel Xeon).", "r²SCAN+rVV10 single point on a slab in our DFT code, with a search for lower electronic states, 2 runs (90 to 103 atoms): 209 to 438 s each on 16 vCPUs (Intel Xeon).", "optB88-vdW single point on a slab in our DFT code, with a search for lower electronic states, 2 runs (90 to 103 atoms): 73 to 123 s each on 16 vCPUs (AMD EPYC, Intel Xeon).", "RPBE single point on a slab in our DFT code, with a search for lower electronic states, 2 runs (90 to 103 atoms): 45 to 205 s each on 16 vCPUs (AMD EPYC, Intel Xeon).", "searches for saddles and their ends with a learned potential, and not DFT (103 atoms): 26 s on one shared H100.", "rev-vdW-DF2 force constants of an adsorbate by finite differences in our DFT code, 3 runs (103 atoms): 515 to 1,030 s each on 16 vCPUs (AMD EPYC, Intel Xeon)."]}